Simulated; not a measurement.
{"formula": "LaGaO3", "space_group": "Pnma", "property": "electric field gradients and quadrupole couplings", "method": {"name": "r²SCAN", "program": "dft", "known_error": "In our tests on 74 crystals, 83 quadrupole couplings of various elements lay typically 10% from the measured ones, and within 25% four times in five, though small ones can be far off."}, "notes": ["The gradients are for atoms at rest. Vzz is the tensor's principal value of largest size. A coupling is the size of eQVzz/h, for the isotope's tabulated quadrupole moment Q (Stone, IAEA, INDC(NDS)-0833, 2021). A site's number counts its element's sites in the structure's order.", "The remaining notes are on the crystal's structure and ground state.", "The gap in r²SCAN is typically 20 to 30% too narrow, by our tests."], "structure": {"cell": {"a": 5.501, "b": 7.782, "c": 5.522}, "sites": [["La", "4c", 0.0203, 0.25, 0.4947], ["Ga", "4a", 0, 0, 0], ["O", "4c", -0.0086, 0.25, 0.9307], ["O", "8d", 0.2261, 0.5371, 0.7267]], "relaxed_in": "r²SCAN", "starting_structure": "a measured one from the Crystallography Open Database"}, "values": {"sites": {"La": {"Vzz_1e21_V_per_m2": -10.7, "asymmetry": 0.11, "isotope": "139La", "quadrupole_coupling_size_MHz": 53.1, "highest_NQR_line_MHz": 11.4}, "Ga": {"Vzz_1e21_V_per_m2": -0.46, "asymmetry": 0.24, "Vzz_axis": "at 34° to its shortest bond (to O)", "isotope": "69Ga", "quadrupole_coupling_size_MHz": 1.9, "highest_NQR_line_MHz": 0.957}, "O1": {"Vzz_1e21_V_per_m2": 5.63, "asymmetry": 0.2, "isotope": "17O", "quadrupole_coupling_size_MHz": 3.49, "highest_NQR_line_MHz": 1.04}, "O2": {"Vzz_1e21_V_per_m2": 5.54, "asymmetry": 0.19, "isotope": "17O", "quadrupole_coupling_size_MHz": 3.43, "highest_NQR_line_MHz": 1.02}}}, "measured": ["The measured quadrupole coupling of its Ga atoms is 2 MHz, for ⁶⁹Ga, by solid-state NMR, on a powder (Ash and Grandinetti, Magnetic Resonance in Chemistry, 2006)."], "ground_state": {"method": "r²SCAN", "program": "dft", "energy_above_hull_meV_per_atom": 0, "magnetic_order": "none"}, "notes_on_the_results": {"notes": ["By Löwdin's projections, Ga's p orbital along the axis of Vzz holds 0.46 electrons, and the two across it 0.47 each on average. These counts move charge from anions to cations, so they compare only between sites with like neighbours, and to about 0.03 electron. So small an imbalance says little about the gradient."]}, "run_times": {"this_property": ["r²SCAN single point with electric field gradients (20 atoms, 150 k-points): 17 s on 4 vCPUs (AMD EPYC).", "r²SCAN single point (20 atoms, 150 k-points): 37 s on 4 vCPUs (Intel Xeon).", "Together these used 3.6 vCPU-minutes."]}}